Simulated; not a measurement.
{"formula": "Ag2PdF8", "space_group": "P2_1/c", "property": "magnetic ordering temperature, exchange couplings and magnons", "method": {"name": "r²SCAN fit to collinear orders' energies, with a classical Monte Carlo", "program": "The DFT code and UppASD 6.0.2", "known_error": "Our tests had too few crystals with such spins to give its error."}, "notes": ["The couplings are from the energies of collinear orders, with the relaxed crystal held. 19 runs were made, in cells of up to 44 atoms. The k-meshes have 36 to 72 points.", "The Curie–Weiss temperature is much rougher than an ordering temperature, and can have the wrong sign where couplings compete.", "A coupling's neighbours are the number of such pairs that an atom of its first site has, on average.", "With the same couplings, quantum spins S would have mean-field and Curie–Weiss temperatures (S + 1)/S times as large as these classical ones.", "The remaining notes are on the crystal's structure and ground state.", "r²SCAN can choose the wrong magnetic order, or give one to a crystal that really has none."], "caution": "The crystal's structure or ground state is in some doubt; see the notes after the results.", "structure": {"cell": {"a": 4.508, "b": 11.695, "c": 6.831, "beta": 128.94}, "sites": [["Ag", "4e", 0.2748, 0.1902, 0.5341], ["Pd", "2a", 0, 0, 0], ["F", "4e", 0.0768, 0.5995, 0.3108], ["F", "4e", 0.0948, 0.13, 0.8719], ["F", "4e", 0.4008, 0.7233, 0.1366], ["F", "4e", 0.5231, 0.521, 0.7914]], "relaxed_in": "r²SCAN", "starting_structure": "a guess, made by putting other elements into another crystal's structure, and relaxing or resizing it with learned potentials"}, "values": {"curie_temperature_K": 38, "mean_field_temperature_K": 55, "curie_weiss_temperature_K": 55, "model_keeps_the_order": true, "magnon_bandwidth_meV": 51, "spin_wave_stiffness_meV_Å2": 74, "exchange_stiffness_pJ_per_m": 0.42, "mean_spins_with_what_they_induce_μB": {"Ag": 1.0}, "chief_couplings": [{"pair": "Ag–Ag", "distance_Å": 3.69, "neighbours": 2, "J_meV": 4.1}, {"pair": "Ag–Ag", "distance_Å": 3.82, "neighbours": 2, "J_meV": 1.22}, {"pair": "Ag–Ag", "distance_Å": 4.51, "neighbours": 2, "J_meV": 0.42}, {"pair": "Ag–Ag", "distance_Å": 4.97, "neighbours": 1, "J_meV": 0.08}, {"pair": "Ag–Ag", "distance_Å": 5.03, "neighbours": 1, "J_meV": 0.34}, {"pair": "Ag–Ag", "distance_Å": 5.32, "neighbours": 2, "J_meV": 0.2}, {"pair": "Ag–Ag", "distance_Å": 6.28, "neighbours": 2, "J_meV": 0.09}, {"pair": "Ag–Ag", "distance_Å": 7.12, "neighbours": 1, "J_meV": 1.78}]}, "ground_state": {"method": "r²SCAN", "program": "dft", "energy_above_hull_meV_per_atom": 32, "magnetic_order": "ferromagnetic"}, "notes_on_the_results": {"notes": ["They are fitted to E = −Σ J e·e over pairs of unit vectors, so a positive J favours parallel spins. There are 11 couplings, out to 7.1 Å, which take in those of longer bonds. Of the couplings, 3 are too small to tell from none, and taken as none. The fit has no separate term for one bond within that reach, at 7.11 Å, so its coupling is either missing or taken in by others. The fit misses the energies by 0.05 meV per spin, where those energies span 13 meV per spin. Divalent silver is like divalent copper, for which KCuF₃ came out over four times too warm, and it has hardly been tested here.", "All of one atom's couplings add up to: Ag +14.2 meV.", "In the model this order is stable against every small turn, so no spiral, canting or other order lies lower.", "The magnons are from linear spin-wave theory without anisotropy. Their stiffness is the geometric mean of three principal values that run from 52 to 110 meV Å².", "The remaining notes are on the crystal's structure and ground state.", "Without a U, the gap in r²SCAN of a compound with moments on an open d shell can be several times too narrow."]}, "run_times": {"this_property": ["r²SCAN single point, 19 runs (spin-polarised): from 14 s (22 atoms, 72 k-points) to 57 s (44 atoms, 36 k-points) on 16 vCPUs (AMD EPYC), summing to 9.7 min.", "UppASD, classical Heisenberg Monte Carlo temperature scan with the model's ground state and spin waves (4 spins and 26 couplings per cell, supercells of some thousands of spins): 34 s on 16 vCPUs (AMD EPYC).", "Together these used 2.7 vCPU-hours."]}}